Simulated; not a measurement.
{"what": "The passage of one Pt atom through monolayer 1H-TaS₂ with one Ta vacancy.", "series": ["Metals through monolayer 1H-TaS₂ with one Ta vacancy (the metal changes)", "Pt through openings in monolayer 1H-TaS₂ (the opening changes)", "Pt through sheets with one metal vacancy (the sheet changes)"], "method": "Plane-wave PAW DFT in our DFT code, with a smooth cutoff about 570 eV, Gaussian smearing of 0.1 eV, a dipole correction and a search for lower electronic states at each minimum and top. Structures, and every value that names no other method, are from rev-vdW-DF2 on a shifted 2×2 k-mesh, at its own lattice constant. The values of r²SCAN+rVV10, RPBE are single points at those structures, and not their own minima or saddles. RPBE has no dispersion. In our tests r²SCAN+rVV10 made cells of this sheet magnetic with no guest, which is probably false and makes that method's values noisy. Each value under energies includes the change that rev-vdW-DF2 gave on a shifted 4×4 k-mesh. The periodic cell is neutral, with one guest, and the sheet free-standing, with no substrate, metal film or field. Energies are static, with no zero-point or thermal terms, and with collinear spin and no spin–orbit coupling.", "search": "The learned potential PET-MAD-S 1.6 proposed the structures: it dropped the atom on up to ten spots of each face (or of one, where they're alike) and put it at 16 random places in the sheet, all within 2.5 Å of the defect's middle, and relaxed 10 ways through, of which 1 had its minima relaxed in DFT. The minima and tops given here were then relaxed in rev-vdW-DF2, with every atom free and the cell fixed, the tops by a climbing elastic band. The atom was also dropped into the widest channel, and straight over the potential's best landing, in rev-vdW-DF2 itself. The path is the lowest over all those hops, which may be joined through copies by symmetry. Hops that looked far lower than the highest weren't climbed. No path was tried on which the atom stays behind in place of one of the sheet's, so a lower route may exist.", "lab_check": "The barriers are unchecked, as we found no measured one for a metal's passage through a known opening. Against related measurements, mostly on supported sheets or bulk crystals, r²SCAN+rVV10 missed two of our marks. Taking a top under the free atom's energy plus 0.3 eV as passable, it gave 4 of 5 reported outcomes (3 of them inferred with DFT's help), but not the only one that was blocked, Au at bilayer silica. For K on graphene it gave a binding 46% (0.46 eV) stronger, and a height just over 7% lower, than those on graphite, against marks of 25% and 7%. It met our marks on 6 bond lengths in graphene's holes (1.2% off on average; 4 are EXAFS fits of N-doped carbon powders) and on adatoms' sites and magnetism (5 of 6 right, but not Co's site).", "known_errors": "The search can miss a lower path or minimum. A second one, with other random starts and twice the effort, moved 5 of 58 random cases' barriers by over 0.1 eV: one down by 0.4 eV (53%), and four up by 8 to 14%. Another learned potential led DFT to a barrier over 0.1 eV lower in 2 of 27 (by 4 to 5%), and to such a deeper minimum in 1 of 28 (by 7% of its binding). Cells about twice as large moved 10 barriers by 0.05 eV on average (1.5% of their mean, but 45% of the smallest), and their binding energies by up to 7%, though the cases that depend most on the k-mesh weren't among them. In 4 cases VASP, on the same structures, differed by up to 0.02 eV in the barrier (at most 8%) and up to 0.13 eV in the binding energy (29% of that one).", "definitions": "A minimum counts if the guest has pulled none of the sheet's atoms from its place and lies within 3.3 Å of the defect's axis, or else only where no other was found. A landing is the lowest such one that an atom dropped from that side relaxed into, which can lie within the sheet, or at which the proposed paths stopped at over 2.1 Å from the middle on that side, if the way from there has the same top. A barrier is the path's top over that landing, so it leaves out the energy to get away again afterwards. The binding energy is the free atom's and the empty sheet's, less that of the deepest minimum that counts, which needn't lie on the path. A height is over the sheet's middle plane, as that lies about the atom. The solid metal is fcc Pt.", "empty_sheet": {"cell": "S32Ta15", "unstrained_lattice_constant_A": 3.325, "faces_are_alike": true, "widest_straight_channel_radius_to_the_nuclei_A": 1.86, "cell_moment_muB": {"rev-vdW-DF2": 0.0, "r²SCAN+rVV10": 0.96, "RPBE": 0.0}, "work_function_of_the_upper_face_eV": 5.86, "about": "This is the lowest form that was found from starts near the plain cut. One whose atoms have hopped to other sites could be lower.", "largest_move_as_the_opening_relaxed_A": 0.86}, "free_atom_moment_muB": {"rev-vdW-DF2": 2.0, "r²SCAN+rVV10": 2.0, "RPBE": 2.0}, "outcome": "A trap lies on the path, out of which the atom has to climb about 0.3 eV in rev-vdW-DF2, more than the barrier from above. In rev-vdW-DF2 the opening holds the atom 4.9 eV more tightly than the perfect sheet does, so getting away costs more than passing.", "energies": {"barrier_from_above_eV": {"rev-vdW-DF2": 0.08, "r²SCAN+rVV10": 0.09, "RPBE": 0.1}, "binding_energy_eV": {"rev-vdW-DF2": 8.9, "r²SCAN+rVV10": 9.17, "RPBE": 7.78}, "top_over_the_free_atom_eV": {"rev-vdW-DF2": -8.58, "r²SCAN+rVV10": -8.92, "RPBE": -7.51}, "top_over_the_deepest_minimum_eV": {"rev-vdW-DF2": 0.32, "r²SCAN+rVV10": 0.26, "RPBE": 0.27}, "deepest_minimum_over_the_solid_metal_eV": {"rev-vdW-DF2": -2.99}, "top_over_the_solid_metal_eV": {"rev-vdW-DF2": -2.68}, "deepest_minimum_over_an_adatom_on_the_perfect_sheet_eV": {"rev-vdW-DF2": -4.86, "r²SCAN+rVV10": -5.44, "RPBE": -4.7}, "top_over_an_adatom_on_the_perfect_sheet_eV": {"rev-vdW-DF2": -4.54, "r²SCAN+rVV10": -5.18, "RPBE": -4.44}}, "agreement": {"barrier_from_above": "The 3 functionals span 0.02 eV, and agree on the sign.", "binding_energy": "The 3 functionals span 1.39 eV (16% of rev-vdW-DF2's value), and agree on the sign.", "top_over_the_free_atom": "The 3 functionals span 1.41 eV (16% of rev-vdW-DF2's value), and agree on the sign."}, "landing_from_above": {"height_A": 0.24, "nearest_neighbours_A": {"S": [2.38, 2.38, 2.42, 2.42, 2.58], "Ta": [2.92, 2.92]}, "guest_hirshfeld_moment_muB": 0.0, "guest_bader_charge_e": 0.07, "sheet_bonds_opened": ["S–S from 2.12 to 3.22 Å", "S–S from 2.13 to 3.21 Å"], "largest_move_of_a_sheet_atom_A": 1.06, "cell_moment_muB": {"rev-vdW-DF2": 0.0, "r²SCAN+rVV10": 1.02, "RPBE": 0.11}, "work_function_of_the_upper_face_eV": 6.02}, "deepest_minimum": {"height_A": -0.0, "nearest_neighbours_A": {"S": [2.45, 2.45, 2.45, 2.45, 2.45, 2.45]}, "guest_hirshfeld_moment_muB": 0.0, "guest_bader_charge_e": 0.18, "sheet_bonds_opened": ["S–S from 2.12 to 3.07 Å", "S–S from 2.13 to 3.05 Å"], "largest_move_of_a_sheet_atom_A": 0.83, "cell_moment_muB": {"rev-vdW-DF2": 0.0, "r²SCAN+rVV10": 2.63, "RPBE": 0.46}, "work_function_of_the_upper_face_eV": 5.93}, "top_of_the_path": {"height_A": 0.15, "nearest_neighbours_A": {"S": [2.4, 2.4, 2.42, 2.42, 2.52], "Ta": [3.11, 3.11]}, "guest_hirshfeld_moment_muB": 0.15, "guest_bader_charge_e": 0.12, "sheet_bonds_opened": ["S–S from 2.12 to 3.23 Å", "S–S from 2.13 to 3.13 Å"], "largest_move_of_a_sheet_atom_A": 1.09, "cell_moment_muB": {"rev-vdW-DF2": 0.85, "r²SCAN+rVV10": 0.84, "RPBE": 1.26}, "work_function_of_the_upper_face_eV": 6.0, "energy_of_bending_the_sheet_alone_eV": 0.65}, "path": {"about": "From above to below, in rev-vdW-DF2, without the finer mesh. Energies count from the landing from above, and the images' include the smearing's entropy.", "steps": [{"minimum_eV": 0.0, "height_A": 0.24, "nearest_neighbours_A": {"S": [2.38, 2.38, 2.42, 2.42, 2.58], "Ta": [2.92, 2.92]}}, {"hop": "climbed", "top_eV": 0.09, "images_height_A": [0.24, 0.15, -0.0, -0.12, -0.24], "images_eV": [0.01, 0.1, -0.24, 0.07, 0.01], "images_cell_moment_muB": [0, 0, 0, 0, 0], "its_dips_relaxed": [{"minimum_eV": -0.23, "height_A": -0.0, "nearest_neighbours_A": {"S": [2.45, 2.45, 2.45, 2.45, 2.45, 2.45]}}]}, {"minimum_eV": 0.0, "height_A": -0.24, "nearest_neighbours_A": {"S": [2.38, 2.38, 2.42, 2.42, 2.58], "Ta": [2.92, 2.92]}}], "crosses_this_far_from_the_axis_A": 0.0, "higher_paths_tops_eV": [0.17, 0.56]}, "structures": {"about": "Cartesian positions in Å, from rev-vdW-DF2, of the guest and of 24 of the sheet's atoms about its way.", "cell": [[13.302, 0.0, 0.0], [-6.651, 11.52, 0.0], [0.0, 0.0, 17.0]], "empty": ["S 1.64 -0.95 1.35", "S 1.39 -0.86 -0.76", "Ta -1.85 3.03 -0.14", "S -0.05 1.65 0.78", "S 0.00 1.89 -1.33", "S -1.63 4.79 1.53", "S -1.68 4.91 -1.66", "Ta 1.71 -3.12 0.14", "Ta 3.54 0.04 0.10", "Ta 1.81 3.04 -0.10", "S 3.31 1.97 1.58", "S 3.36 1.88 -1.58", "S 1.63 4.79 1.55", "S -4.95 -0.94 1.52", "S -5.04 -0.95 -1.57", "S -3.30 -3.82 -1.52", "Ta -3.27 -0.07 -0.10", "S -1.78 -1.04 1.64", "S -1.80 -1.02 -1.65", "S -3.28 1.90 1.48", "S -3.36 1.91 -1.67", "Ta -1.69 -2.81 0.10", "S -0.03 -3.86 1.66", "S 0.01 -3.79 -1.48"], "landing_from_above": ["Pt 0.40 0.23 0.28", "S 1.77 -1.02 1.76", "S 1.60 -0.94 -1.45", "Ta -1.62 2.88 0.04", "S 0.00 2.05 1.75", "S -0.01 1.86 -1.45", "S -1.68 4.81 1.59", "S -1.66 4.79 -1.54", "Ta 1.68 -2.85 0.04", "Ta 3.30 -0.03 0.10", "Ta 1.63 2.87 0.10", "S 3.38 1.95 1.62", "S 3.32 1.91 -1.46", "S 1.70 4.84 1.61", "S -4.93 -0.94 1.49", "S -5.09 -0.97 -1.62", "S -3.38 -3.92 -1.63", "Ta -3.27 -0.09 -0.18", "S -1.61 -0.93 1.40", "S -1.94 -1.12 -1.91", "S -3.31 1.85 1.48", "S -3.28 1.93 -1.59", "Ta -1.71 -2.80 -0.16", "S -0.05 -3.78 1.49", "S 0.03 -3.80 -1.59"], "deepest_minimum": ["Pt 0.01 0.00 0.00", "S 1.66 -0.96 1.54", "S 1.66 -0.96 -1.54", "Ta -1.69 2.91 0.00", "S 0.00 1.92 1.53", "S 0.00 1.92 -1.53", "S -1.65 4.79 1.58", "S -1.65 4.79 -1.58", "Ta 1.68 -2.91 0.00", "Ta 3.36 0.00 0.00", "Ta 1.70 2.91 0.00", "S 3.31 1.91 1.57", "S 3.31 1.91 -1.57", "S 1.65 4.81 1.56", "S -4.98 -0.97 1.58", "S -4.98 -0.97 -1.58", "S -3.34 -3.83 -1.57", "Ta -3.37 0.01 0.00", "S -1.66 -0.96 1.52", "S -1.66 -0.96 -1.52", "S -3.31 1.91 1.56", "S -3.31 1.91 -1.56", "Ta -1.67 -2.93 0.00", "S 0.00 -3.82 1.57", "S 0.00 -3.82 -1.57"], "top_of_the_path": ["Pt -0.24 0.14 0.17", "S 1.62 -0.94 1.49", "S 1.82 -1.05 -1.73", "Ta -1.66 2.89 0.06", "S 0.00 2.01 1.65", "S 0.01 1.89 -1.48", "S -1.68 4.83 1.60", "S -1.66 4.76 -1.56", "Ta 1.70 -2.83 -0.08", "Ta 3.30 -0.06 -0.08", "Ta 1.67 2.89 0.02", "S 3.32 1.87 1.52", "S 3.30 1.91 -1.58", "S 1.66 4.81 1.57", "S -5.02 -0.96 1.60", "S -4.96 -0.94 -1.56", "S -3.33 -3.84 -1.55", "Ta -3.34 -0.01 0.06", "S -1.74 -1.01 1.65", "S -1.63 -0.96 -1.48", "S -3.35 1.94 1.59", "S -3.32 1.91 -1.50", "Ta -1.66 -2.89 0.02", "S 0.04 -3.81 1.52", "S -0.01 -3.81 -1.58"]}, "run_times": ["relaxation with rev-vdW-DF2 in our DFT code (3 atoms): 9 s on 8 vCPUs (AMD EPYC).", "starting structures, relaxed by the learned potential PET-MAD-S 1.6 (47 atoms): 48 s on 4 vCPUs (AMD EPYC).", "rev-vdW-DF2 relaxations in our DFT code, with searches for lower electronic states, 30 runs (47 to 48 atoms): 83 to 999 s each on 16 vCPUs (AMD EPYC, Intel Xeon).", "a search for resting places and paths, by the learned potential PET-MAD-S 1.6 (48 atoms): 438 s on 8 vCPUs (AMD EPYC).", "rev-vdW-DF2 climbing elastic band in our DFT code, with a search for lower electronic states at its top, 4 runs (48 atoms): 526 to 903 s each on 16 vCPUs (AMD EPYC, Intel Xeon).", "single points in our DFT code, with searches for lower electronic states, by rev-vdW-DF2, r²SCAN+rVV10, RPBE, 5 runs (1 to 48 atoms): 348 to 5,651 s each on 16 vCPUs (AMD EPYC, Intel Xeon).", "single points in our DFT code, with searches for lower electronic states, by rev-vdW-DF2 (47 atoms): 453 s on 16 vCPUs (AMD EPYC).", "rev-vdW-DF2 relaxation of the solid metal in our DFT code (1 atoms): 13 s on 8 vCPUs (AMD EPYC)."]}